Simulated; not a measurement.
{"formula": "SnH5C2PO3", "space_group": "Cc", "property": "electronic permittivity and Born charges", "method": {"name": "HSE06 perturbation theory, with the ions held, on the structure from r²SCAN+rVV10", "program": "dft", "known_error": "In our tests of HSE06 on 19 crystals without moments, the electronic permittivity was typically 2% from the measured one, and at worst 35% too low, but no tested crystal was molecular or hydrogen-bonded."}, "notes": ["The indices and the reflectance, at normal incidence, hold well below the gap and above the vibrations, and the polarisability is by Clausius and Mossotti's relation. A single permittivity is a mean over directions, and the single index and the reflectance follow from the mean electronic permittivity. The principal indices are listed lowest first, and the birefringence is their spread.", "Tensors have x along a and y in the plane of a and b, and a Born tensor is that of the atom at its site's listed position, with a row for each direction of the field. An element's sites are numbered in the structure's order.", "The structure's stability wasn't tested in HSE06.", "The values leave out spin–orbit coupling.", "The remaining notes are on the crystal's structure and ground state.", "The gap in r²SCAN+rVV10 is typically 20 to 30% too narrow, by our tests."], "values": {"electronic_permittivity": 2.9, "refractive_index": 1.7, "principal_refractive_indices": [1.673, 1.706, 1.725], "birefringence": 0.052, "reflectance_below_the_gap": 0.067, "electronic_polarisability_Å3_per_formula_unit": 12.3, "electronic_permittivity_tensor": [[2.93, 0, 0.03], [0, 2.8, 0], [0.03, 0, 2.95]], "born_charges_e": [{"site": "Sn", "mean": 2.74, "tensor": [[2.92, 0.08, -0.19], [-0.01, 2.19, -0.15], [-0.25, -0.38, 3.12]]}, {"site": "H1", "mean": 0.01, "tensor": [[0.01, -0.04, 0.05], [-0.12, 0.05, 0.15], [0.1, 0.09, -0.02]]}, {"site": "H2", "mean": 0.02, "tensor": [[0.07, 0.07, 0.05], [0, -0.02, 0.06], [0.05, 0, 0.02]]}, {"site": "H3", "mean": 0.01, "tensor": [[0.06, 0.08, 0], [0.1, -0.05, -0.09], [0.01, -0.05, 0.01]]}, {"site": "H4", "mean": 0.02, "tensor": [[-0.06, 0.1, -0.11], [-0.01, 0.1, 0.01], [-0.09, 0.08, 0.03]]}, {"site": "H5", "mean": 0.03, "tensor": [[0.01, 0.01, -0.08], [0.02, 0.07, 0.02], [-0.09, 0, 0.03]]}, {"site": "C1", "mean": -0.39, "tensor": [[-0.34, 0.07, 0.02], [0.1, -0.39, -0.06], [0.06, -0.06, -0.45]]}, {"site": "C2", "mean": 0.0, "tensor": [[0, -0.01, 0.07], [0.04, -0.01, -0.18], [-0.03, -0.01, 0.01]]}, {"site": "P", "mean": 3.35, "tensor": [[3.98, -0.53, 0.37], [0.23, 2.6, 0.16], [0.53, 0.24, 3.47]]}, {"site": "O1", "mean": -1.97, "tensor": [[-2.38, -0.68, -0.97], [-0.34, -1.27, 0.12], [-0.79, 0.22, -2.26]]}, {"site": "O2", "mean": -1.91, "tensor": [[-1.83, -1.02, -0.42], [-1.02, -2.17, -0.37], [-0.59, -0.61, -1.72]]}, {"site": "O3", "mean": -1.92, "tensor": [[-2.44, 0.2, 1.19], [-0.05, -1.1, 0.11], [1.11, -0.13, -2.23]]}]}, "structure": {"cell": {"a": 4.597, "b": 18.291, "c": 6.396, "beta": 99.19}, "sites": [["Sn", "4a", 0, 0.0707, 0], ["H", "4a", 0.0702, 0.2632, 0.188], ["H", "4a", 0.1562, 0.3739, 0.8399], ["H", "4a", 0.2418, 0.2433, 0.9662], ["H", "4a", 0.3222, 0.1696, 0.366], ["H", "4a", 0.411, 0.3044, 0.1615], ["C", "4a", 0.0313, 0.3497, 0.9548], ["C", "4a", 0.1988, 0.2866, 0.0749], ["P", "4a", 0.4401, 0.0774, 0.621], ["O", "4a", 0.2245, 0.4647, 0.2136], ["O", "4a", 0.231, 0.0273, 0.4747], ["O", "4a", 0.3017, 0.1122, 0.7995]], "relaxed_in": "r²SCAN+rVV10", "starting_structure": "a measured one from the Crystallography Open Database"}, "ground_state": {"method": "r²SCAN+rVV10", "program": "dft", "energy_above_hull_meV_per_atom": 17, "magnetic_order": "none"}, "notes_on_the_results": {"notes": ["Light that passes straight through the layers has indices of 1.706 and 1.725, which differ by 0.019."]}, "run_times": {"this_property": ["HSE06 single point (24 atoms, 10 k-points): 14 s on 16 vCPUs (AMD EPYC).", "HSE06 DFPT permittivity and Born charges with their ground state (24 atoms, 10 k-points, further k-points of its own for the field's response): 69 s on 16 vCPUs (AMD EPYC).", "Together these used 22 vCPU-minutes."]}}